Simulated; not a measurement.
{"formula": "Tm3Ir3Ga8", "space_group": "Immm", "property": "plasma frequency and Fermi velocity", "method": {"name": "r²SCAN", "program": "Our DFT code and BoltzTraP2 26.3.1", "known_error": "In our tests on 28 metals, its plasma frequencies missed the measured ones by 13% in the median and were mostly too high, most of all in the magnets Fe and FeSn, at 1.7 and 2.6 times the measured."}, "notes": ["BoltzTraP2 interpolated the bands from 1031 irreducible k-points. The sums over the Fermi surface are at 300 K, without spin–orbit coupling. The plasma frequency is Drude's, unscreened. All electrons are taken to have one mean free path λ, which isn't calculated. Correlations that make electrons heavier are left out.", "The remaining notes are on the crystal's structure and ground state.", "Tm is calculated as trivalent, with its 4f electrons held in the core, so their moment and levels are left out. Its PAW file is pslibrary's, regenerated with an added f projector that was set by agreement with VASP.", "The ground state's values with spin–orbit coupling are our DFT code's without it, plus the changes that VASP finds in r²SCAN, since our DFT code can't add it with our PAW files that hold 4f electrons in the core."], "values": {"plasma_frequency_eV": 2.98, "rms_fermi_velocity_1e5_m_per_s": 3.7, "resistivity_times_mean_free_path_1e-16_ohm_m2": 22.7, "lowest_plasma_frequency_eV": 2.24, "highest_plasma_frequency_eV": 3.38, "resistivity_times_mean_free_path_along_best_axis_1e-16_ohm_m2": 17.6, "resistivity_times_mean_free_path_along_worst_axis_1e-16_ohm_m2": 35.1}, "structure": {"cell": {"a": 4.137, "b": 9.707, "c": 12.225}, "sites": [["Tm", "2a", 0, 0, 0], ["Tm", "4i", 0, 0, 0.3331], ["Ir", "2d", 0.5, 0, 0.5], ["Ir", "4h", 0, 0.223, 0.5], ["Ga", "8l", 0, 0.2843, 0.1239], ["Ga", "8l", 0, 0.3712, 0.3289]], "relaxed_in": "r²SCAN", "starting_structure": "a calculated one from the Materials Project"}, "ground_state": {"method": "r²SCAN", "program": "our DFT code", "energy_above_hull_meV_per_atom": 64, "magnetic_order_without_4f_moments": "none"}, "notes_on_the_results": {"notes": ["The plasma frequency is 3.38 eV along a, 3.20 along b and 2.24 along c, with a root mean square of 2.98. On their own k-mesh, these sums have 0.44 states per eV and atom at the Fermi level.", "The resistivity times λ is 17.6 × 10⁻¹⁶ Ω m² along a, 21.3 along b and 35.1 along c, with a harmonic mean of 22.7."]}, "run_times": {"this_property": ["Our DFT code, r²SCAN single point with band energies, 7 runs (14 atoms, 192 k-points): from 14 s (bands at 60 k-points) to 47 s (bands at 1,031 k-points) on 16 vCPUs (AMD EPYC), summing to 3.3 min.", "BoltzTraP2, band interpolation and Boltzmann transport, 4 runs (14 atoms, 7 bands): from 3 s (60 irreducible k-points) to 11 s (1,031 irreducible k-points) on 4 vCPUs (AMD EPYC), summing to 24 s.", "Together these used 55 vCPU-minutes."]}}